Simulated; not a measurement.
{"formula": "C3H14F5N", "space_group": "P-1", "property": "Bader charges", "method": {"name": "r²SCAN+rVV10, with Bader's analysis of the density", "program": "our DFT code", "known_error": "In our tests on over 100 crystals, our DFT code's and VASP's mean charges of an element differed by 0.01 e in the median, and by about 0.3 e at most, in perchlorates, where our DFT code's match a calculation with all the electrons."}, "notes": ["Sites are numbered by element in the order of the structure's list, and are given only where an element's atoms differ by 0.05 e or more.", "A Bader charge is not an oxidation state: in a salt it's usually smaller, and in an alloy it also counts how the atoms share the space.", "Our own script averages the atoms' charges, and gives any maximum of the density on a bond between two like atoms of a non-metal or metalloid to those atoms.", "The remaining notes are on the crystal's structure and ground state.", "In a crystal of molecules, the gap in r²SCAN+rVV10 was typically 35 to 45% narrower than by G₀W₀ in our tests."], "caution": "The crystal's structure or ground state is in some doubt; see the notes after the results.", "values": {"mean_charges_e": {"C": 0.26, "H": 0.3, "N": -1.08, "F": -0.79}, "charges_of_unlike_sites_e": {"H1": 0.08, "H2": 0.09, "H3": 0.51, "H4": 0.08, "H5": 0.08, "H6": 0.09, "H7": 0.08, "H8": 0.75, "H9": 0.08, "H10": 0.74, "H11": 0.08, "H12": 0.08, "H13": 0.75, "H14": 0.75}, "mean_basin_volumes_Å3": {"C": 9.5, "H": 4.4, "N": 8.3, "F": 17.8}}, "structure": {"cell": {"a": 6.116, "b": 6.58, "c": 9.887, "alpha": 84.34, "beta": 71.8, "gamma": 88.29}, "sites": [["C", "2i", 0.024, 0.1064, 0.2933], ["C", "2i", 0.1159, 0.5463, 0.7481], ["C", "2i", 0.2961, 0.378, 0.1606], ["H", "2i", 0, 0.0659, 0.1947], ["H", "2i", 0.0733, 0.3865, 0.7523], ["H", "2i", 0.0959, 0.3654, 0.3707], ["H", "2i", 0.1354, 0.5812, 0.849], ["H", "2i", 0.1316, 0.9235, 0.6168], ["H", "2i", 0.1674, 0.0226, 0.314], ["H", "2i", 0.2717, 0.5855, 0.6605], ["H", "2i", 0.2448, 0.9172, 0.9687], ["H", "2i", 0.279, 0.3333, 0.0613], ["H", "2i", 0.3022, 0.7037, 0.3908], ["H", "2i", 0.3259, 0.5415, 0.1522], ["H", "2i", 0.4338, 0.2921, 0.1872], ["H", "2i", 0.4038, 0.2097, 0.5308], ["H", "2i", 0.4293, 0.1418, 0.7894], ["N", "2i", 0.0768, 0.3283, 0.2765], ["F", "2i", 0.1413, 0.6569, 0.4233], ["F", "2i", 0.1416, 0.8065, 1.0148], ["F", "2i", 0.4115, 0.0874, 0.8914], ["F", "2i", 0.3719, 0.2073, 0.441], ["F", "2i", 0.4728, 0.225, 0.6567]], "relaxed_in": "r²SCAN+rVV10", "starting_structure": "a calculated one from the Materials Project"}, "ground_state": {"method": "r²SCAN+rVV10", "program": "our DFT code", "energy_above_hull_meV_per_atom": 66, "magnetic_order": "none"}, "notes_on_the_results": {"notes": ["The remaining notes are on the crystal's structure and ground state.", "The crystal's relaxation moved far from the starting structure."]}, "run_times": {"this_property": ["Our DFT code, r²SCAN+rVV10 single point with Bader charges (46 atoms, 112 k-points): 34 s on 16 vCPUs (Intel Xeon)."]}}